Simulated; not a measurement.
{"formula": "BaRhSbO6", "space_group": "P312", "property": "magnetocrystalline anisotropy and orbital moments", "method": {"name": "r²SCAN with spin–orbit coupling, in the projected form, by second variation, and then self-consistently", "program": "dft", "known_error": "Our tests hardly cover such a crystal, and so don't give its error. r²SCAN has no unique form for spins that can tilt. On 60 random magnets with small cells, in the DFT code but with older PAW data and coarser k-meshes, the spin–orbit part in its multicollinear form, which we trust less, differed from the projected form's by a median of 21%, and had the other sign for 6."}, "notes": ["With 4d and 5d ions we have set three insulators against measurements, whose sizes are uncertain by a factor of two or three. For SrRu₂O₆ and NaOsO₃ r²SCAN gave the measured easy axis, but a smaller size, by up to about five times, or fifteen with canting left out. For (NH₄)₂ReF₆, with rubidium standing in for its ammonium, it gave about twice the size that a powder's susceptibility suggests, and the other sign.", "The anisotropy is for 0 K, and includes the dipolar energy. We haven't tested the orbital moments against measurements.", "The remaining notes are on the crystal's structure and ground state.", "The magnetic orders were compared without spin–orbit coupling, which is strong on Rh, and can change which is lowest.", "r²SCAN can choose the wrong magnetic order, or give one to a crystal that really has none."], "caution": "The crystal's structure or ground state is in some doubt; see the notes after the results.", "values": {"anisotropy_constant_MJ_per_m3": -6.05, "anisotropy_energy_meV_per_magnetic_atom": -5.2, "easy_plane_at_right_angles_to": "c", "direction_is_clear_of_the_known_error": null, "orbital_moments_μB": {"spins along c": {"Rh": 0.013, "O": 0.006}, "spins along [1 −1 0]": {"Rh": 0.064, "O": 0.006}}}, "structure": {"cell": {"a": 5.269, "c": 5.772}, "sites": [["Ba", "1a", 0, 0, 0], ["Rh", "1d", "1/3", "2/3", 0.5], ["Sb", "1f", "2/3", "1/3", 0.5], ["O", "6l", 0.0051, 0.3908, 0.3065]], "relaxed_in": "r²SCAN", "starting_structure": "a calculated one from the Alexandria database"}, "ground_state": {"method": "r²SCAN", "program": "dft", "energy_above_hull_meV_per_atom": 50, "magnetic_order": "antiferromagnetic"}, "notes_on_the_results": {"notes": ["In the calculated order, spins are parallel out to 5.27 Å, and opposed in all of the Rh–Rh pairs at 5.77 Å and in all at 7.82 Å. The real crystal's pattern can be another.", "These values may be far off, even in sign, since it is an insulator whose Rh has 3 of one spin's d orbitals, and 1 of the other's, over 80% full. If its 4d or 5d ion has four d electrons, as its orbitals' occupations suggest, spin–orbit coupling may really cancel the moment.", "Spin–orbit coupling is added to the collinear state by second variation, and then self-consistently. In r²SCAN the spin moments within atomic spheres are Rh ±0.91, O ±0.13 μB. Without spin–orbit coupling, and on a rough k-mesh, the gap is about 0.5 eV. With the coupling, the narrowest in the self-consistent runs is 0.39 eV.", "The spins come out lying in the plane at right angles to c. Along c they cost 5.24 meV per magnetic atom more, so K = −6.05 MJ/m³, to within about 0.02 from the k-points and their smearing.", "In meV per magnetic atom, the energy along [1 −1 0] less that along c is made of −5.26 from spin–orbit coupling in second variation, +0.02 from making it self-consistent and −0.01 from the dipolar fields between the atoms (without a sample's shape). Half the change in each element's spin–orbit energy is Ba +0.11, Rh −5.88, Sb +0.10, O +0.00. That splits what two elements cause together equally between them, and would add up to the first part if second order were exact.", "Orbital moments are means over a site's atoms, projected on orthogonalised (Löwdin) atomic orbitals, in second variation, and positive where parallel to the atom's spin.", "The dipolar part is summed over the spin density of the run without spin–orbit coupling. It leaves out each atom's field on itself, taking an atom to be all the points that lie nearest to it.", "In its projected form, r²SCAN sees the spin density only along the direction that is being tested, so a tilt of the spins away from that direction has no exchange field.", "The finest k-mesh has 600 points, with a smearing of 0.05 eV. The directions are compared by their free energies at that smearing. The PAW data and the cutoff, of 594 eV, are the defaults of the DFT code.", "The remaining notes are on the crystal's structure and ground state.", "Without a U, the gap in r²SCAN of a compound with moments on an open d shell can be several times too narrow."]}, "run_times": {"this_property": ["r²SCAN single point (18 atoms, 75 k-points, spin-polarised): 15 s on 16 vCPUs (Intel Xeon).", "NumPy and SciPy, dipolar sum over the spin density: 10 s on 16 vCPUs (Intel Xeon).", "r²SCAN single point with force-theorem magnetic anisotropy, continued from the converged state (18 atoms, 75 k-points, 600-point k-mesh for the non-self-consistent bands, spin-polarised): 2.5 min on 16 vCPUs (Intel Xeon).", "r²SCAN+SOC single point, 2 runs (18 atoms, 600 k-points, non-collinear): 2.5 to 4.3 min each on 16 vCPUs (Intel Xeon).", "Together these used 2.6 vCPU-hours."]}}